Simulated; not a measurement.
{"formula": "ScMgZnGa", "space_group": "F-43m", "property": "relaxed structure and formation energy", "method": {"name": "r²SCAN", "program": "dft", "known_error": "On alloys and other crystals with few anions or none in our tests, it missed measured formation enthalpies by 0.05 eV per atom and volumes by 1.5% on average. Its competing phases and elements may have used any of our builds. Put on one zero, their energies agreed within 0.13 meV per atom in nine of ten, but about one magnetic run in fifty ended in another state."}, "notes": ["A learned potential took the relaxation's first steps, and DFT finished it. No distortion of lower symmetry was looked for, except any that an order of spins or orbitals brings, so the crystal may be unstable against one.", "The hull is built from a list of measured and predicted phases of these elements, in the same method. Most of those were relaxed by a learned potential and then loosely by DFT, which in a few left the potential's cell as it was.", "In our tests the cohesive energies of 22 transition metals missed by 0.4 eV per atom on average, and a compound carries its elements' errors in proportion.", "The states at the Fermi level are averaged over about 0.1 eV.", "Our list of phases has no other structure of this formula, so none was compared."], "values": {"formation_energy_eV_per_atom": -0.381, "energy_above_hull_meV_per_atom": 82, "cohesive_energy_eV_per_atom": 2.89, "band_gap_eV": 0.0, "states_at_fermi_level_per_eV_per_atom": 0.26, "unenhanced_sommerfeld_coefficient_mJ_per_K2_per_mol_of_atoms": 0.62, "density_g_per_cm3": 4.76, "volume_Å3_per_atom": 17.83, "magnetic_order": "none", "dimensions_of_bonding": 3, "is_polar": false, "nearest_neighbours_Å": {"Mg–Zn": 2.85, "Sc–Ga": 2.85, "Sc–Zn": 2.85}, "neighbours": {"Sc": "4 Zn at 2.85 Å, 4 Ga at 2.85 Å and 6 Mg at 3.29 Å", "Mg": "4 Zn at 2.85 Å, 4 Ga at 2.85 Å and 6 Sc at 3.29 Å", "Zn": "4 Sc at 2.85 Å, 4 Mg at 2.85 Å and 6 Ga at 3.29 Å", "Ga": "4 Sc at 2.85 Å, 4 Mg at 2.85 Å and 6 Zn at 3.29 Å"}, "lowest_mixture_of_other_formulas": [{"formula": "ScZnGa", "space_group": "P6_3mc", "share_of_atoms": 0.75, "formation_energy_eV_per_atom": -0.617, "structure_is_from": "our own calculations"}, {"formula": "Mg", "share_of_atoms": 0.25}], "energy_above_that_mixture_meV_per_atom": 82}, "structure": {"cell": {"a": 6.583}, "sites": [["Sc", "4a", 0, 0, 0], ["Mg", "4b", 0.5, 0.5, 0.5], ["Zn", "4c", 0.25, 0.25, 0.25], ["Ga", "4d", 0.75, 0.75, 0.75]], "relaxed_in": "r²SCAN", "before_relaxation": {"source": "a calculated one from the Open Quantum Materials Database", "space_group": "F-43m", "cell": {"a": 6.616}, "sites": [["Sc", "4a", 0, 0, 0], ["Mg", "4b", 0.5, 0.5, 0.5], ["Zn", "4c", 0.25, 0.25, 0.25], ["Ga", "4d", 0.75, 0.75, 0.75]]}}, "notes_on_the_results": {"notes": ["The formation energy is relative to hcp Sc (ferromagnetic in r²SCAN, unlike the real metal; the moments lower that metal by about 40 meV per Sc atom), hcp Mg, hcp Zn and α-Ga.", "No lower state came from starting with parallel or opposed spins.", "Its electrons could fill whole bands, but these overlap the next by at least 0.88 eV."]}, "run_times": {"relaxation_and_ground_state": ["The learned potential PET-MAD, first guess at the structure, which DFT may not use (4 atoms): 12 s on 4 vCPUs (AMD EPYC).", "r²SCAN single point, 8 runs: from 4 s (4 atoms, 432 k-points, light settings) to 10 s (8 atoms, 256 k-points, spin-polarised, light settings) on 4 vCPUs (AMD EPYC), summing to 50 s.", "r²SCAN relaxation, 2 runs (4 atoms, 4 steps): 8 s (8×8×8 k-mesh) and 11 s (14×14×14 k-mesh) on 4 vCPUs (AMD EPYC).", "r²SCAN single point with band energies, 4 runs (4 atoms, 9×9×9 k-mesh): from 5 s (bands at 18 k-points) to 10 s (bands at 108 k-points) on 4 vCPUs (AMD EPYC), summing to 30 s.", "Together these used 7.4 vCPU-minutes."]}}